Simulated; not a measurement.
{"formula": "CaLaGaGe", "space_group": "Amm2", "property": "relaxed structure and formation energy", "method": {"name": "r²SCAN", "program": "dft", "known_error": "On alloys and other crystals with few anions or none in our tests, it missed measured formation enthalpies by 0.05 eV per atom and volumes by 1.5% on average. Its competing phases and elements may have used any of our builds. Put on one zero, their energies agreed within 0.13 meV per atom in nine of ten, but about one magnetic run in fifty ended in another state."}, "notes": ["A learned potential took the relaxation's first steps, and DFT finished it. No distortion of lower symmetry was looked for, except any that an order of spins or orbitals brings, so the crystal may be unstable against one.", "The hull is built from a list of measured and predicted phases of these elements, in the same method. Most of those were relaxed by a learned potential and then loosely by DFT, which in a few left the potential's cell as it was.", "The states at the Fermi level are averaged over about 0.1 eV.", "Our list of phases has no other structure of this formula, so none was compared."], "values": {"formation_energy_eV_per_atom": -0.784, "energy_above_hull_meV_per_atom": 52, "cohesive_energy_eV_per_atom": 3.97, "band_gap_eV": 0.0, "states_at_fermi_level_per_eV_per_atom": 0.38, "unenhanced_sommerfeld_coefficient_mJ_per_K2_per_mol_of_atoms": 0.89, "density_g_per_cm3": 5.03, "volume_Å3_per_atom": 26.49, "magnetic_order": "none", "dimensions_of_bonding": 3, "is_polar": true, "nearest_neighbours_Å": {"Ga–Ge": 2.63, "Ca–Ga": 3.16, "La–Ge": 3.18}, "neighbours": {"Ca": "4 Ga at 3.16 Å, 3 Ge (2 at 3.26 and 1 at 3.27 Å) and 6 La (2 at 3.71 and 4 at 3.98 Å)", "La": "4 Ge at 3.18 Å, 3 Ga (1 at 3.22 and 2 at 3.30 Å) and 6 Ca (2 at 3.71 and 4 at 3.98 Å)", "Ga": "2 Ge at 2.63 Å (104° apart), 4 Ca at 3.16 Å and 3 La (1 at 3.22 and 2 at 3.30 Å)", "Ge": "2 Ga at 2.63 Å (104° apart), 4 La at 3.18 Å and 3 Ca (2 at 3.26 and 1 at 3.27 Å)"}, "lowest_mixture_of_other_formulas": [{"formula": "LaGa2", "space_group": "P6/mmm", "share_of_atoms": 0.375, "formation_energy_eV_per_atom": -0.819, "structure_is_from": "the Materials Project"}, {"formula": "Ca3La2Ge4", "space_group": "P2_1/c", "share_of_atoms": 0.281, "formation_energy_eV_per_atom": -0.897, "structure_is_from": "Alexandria"}, {"formula": "Ca2Ge", "space_group": "Pnma", "share_of_atoms": 0.234, "formation_energy_eV_per_atom": -0.723, "structure_is_from": "the Materials Project"}, {"formula": "La4Ge3", "space_group": "I-43d", "share_of_atoms": 0.109, "formation_energy_eV_per_atom": -0.974, "structure_is_by_analogy": true}], "energy_above_that_mixture_meV_per_atom": 52}, "structure": {"cell": {"a": 4.146, "b": 4.573, "c": 11.18}, "sites": [["Ca", "2a", 0, 0, 0], ["La", "2b", 0.5, 0, 0.2748], ["Ga", "2b", 0.5, 0, 0.5625], ["Ge", "2a", 0, 0, 0.7078]], "relaxed_in": "r²SCAN", "before_relaxation": {"source": "a calculated one from the Alexandria database", "space_group": "Amm2", "cell": {"a": 4.165, "b": 4.561, "c": 11.243}, "sites": [["Ca", "2a", 0, 0, 0], ["La", "2b", 0.5, 0, 0.2765], ["Ga", "2b", 0.5, 0, 0.5629], ["Ge", "2a", 0, 0, 0.7106]]}}, "notes_on_the_results": {"notes": ["The formation energy is relative to fcc Ca, double hcp La, α-Ga and diamond Ge.", "No lower state came from starting with parallel or opposed spins."]}, "run_times": {"relaxation_and_ground_state": ["The learned potential PET-MAD, first guess at the structure, which DFT may not use (4 atoms): 14 s on 4 vCPUs (AMD EPYC).", "r²SCAN single point, 8 runs: from 10 s (4 atoms, 336 k-points, light settings) to 32 s (8 atoms, 168 k-points, spin-polarised, light settings) on 4 vCPUs (AMD EPYC), summing to 2.5 min.", "r²SCAN single point (8 atoms, 192 k-points, spin-polarised, light settings): 9 s on 16 vCPUs (AMD EPYC).", "r²SCAN relaxation (4 atoms, 420 k-points, 6 steps): 22 s on 4 vCPUs (AMD EPYC).", "r²SCAN relaxation (4 atoms, 1,944 k-points, 6 steps): 27 s on 16 vCPUs (AMD EPYC).", "r²SCAN single point with band energies (4 atoms, 400 k-points, bands at 351 k-points): 23 s on 4 vCPUs (AMD EPYC).", "Together these used 23 vCPU-minutes."]}}